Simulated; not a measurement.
{"formula": "Cs3RbBr4", "space_group": "Cmmm", "property": "refractive index and optical absorption", "method": {"name": "r²SCAN+rVV10 by independent particles, moved to HSE06's gap, without excitons, local fields, phonons or spin–orbit coupling", "program": "dft", "known_error": "In our tests on 54 crystals with direct gaps over 1.2 eV, it missed the refractive index measured below the gap by 3% on average, while Abbe numbers were about a quarter too high, and absorption near the edge was often only half the measured."}, "notes": ["The onsets rest on HSE06's gap, which is too narrow in such halides, and leave out excitons, which lower a real edge and so take back part of that error. In our tests on five, that gap lay from 1.5 eV under the measured edge of absorption to 0.3 above it.", "The remaining notes are on the crystal's structure and ground state.", "The gap of a halide in r²SCAN+rVV10 is typically 25 to 35% too narrow, by our tests."], "caution": "Some of these results are doubtful; see the notes after them.", "structure": {"cell": {"a": 10.101, "b": 14.266, "c": 5.037}, "sites": [["Cs", "2a", 0, 0, 0], ["Cs", "4f", 0.25, 0.25, 0.5], ["Rb", "2b", 0.5, 0, 0], ["Br", "4h", 0.2604, 0, 0.5], ["Br", "4i", 0, 0.2555, 0]], "relaxed_in": "r²SCAN+rVV10", "starting_structure": "a calculated one from the Alexandria database"}, "values": {"refractive_index_at_long_wavelengths": 1.62, "electronic_permittivity": 2.61, "refractive_index_at_589_nm": 1.64, "birefringence_at_long_wavelengths": 0.0, "birefringence_at_589_nm": 0.001, "abbe_number": 38, "onset_of_direct_absorption_at_1_per_μm_eV": 5.54, "onset_above_band_gap_eV": 0.02, "onset_of_direct_absorption_at_10_per_μm_eV": 6.18, "direct_absorption_at_589_nm_per_μm": 0, "efficiency_of_an_ideal_solar_cell_0.5_μm_thick_by_direct_absorption_percent": 0.0}, "ground_state": {"method": "r²SCAN+rVV10", "program": "dft", "energy_above_hull_meV_per_atom": 37, "magnetic_order": "none"}, "notes_on_the_results": {"notes": ["Every transition is moved up by 0.69 eV, which makes the least direct gap 5.51 eV, as in HSE06. That is also its band gap.", "The transition across r²SCAN+rVV10's least direct gap, at Γ, is allowed: its Kane energy 2|p|²/m is 5.02 eV, as a mean over polarisations (4.7 along a, 5.9 along b and 4.5 along c). That is summed over the 3 transitions within about 0.03 eV of the lowest. Another strong transition lies only 0.10 eV higher, and isn't counted.", "Up to 13 eV, the mean ε₂, smoothed by 0.1 eV, has peaks of 3.3 at 8.1 eV, 3.8 at 9.5 eV and 3.3 at 10.2 eV.", "Spin–orbit coupling, which is left out, narrows the least direct gap by 0.18 eV, and may move the onsets by as much."]}, "run_times": {"this_property": ["HSE06 single point (8 atoms, 16 k-points): 7 s on 16 vCPUs (AMD EPYC).", "r²SCAN+rVV10 single point with independent-particle optics (8 atoms, 54 k-points, 92 bands, k·p interpolation between the k-points): 30 s on 4 vCPUs (Intel Xeon).", "r²SCAN+rVV10 single point with independent-particle optics (8 atoms, 54 k-points, 1 k-point for the optics, 32 empty bands): 22 s on 4 vCPUs (Intel Xeon).", "Together these used 5.3 vCPU-minutes."]}}